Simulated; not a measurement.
{"formula": "Mn2Co2GaGe", "space_group": "Pmc2_1", "property": "Bader charges", "method": {"name": "r²SCAN, with Bader's analysis of the density", "program": "our DFT code", "known_error": "In our tests on over 100 crystals, our DFT code's and VASP's mean charges of an element differed by 0.01 e in the median, and by about 0.3 e at most, in perchlorates, where our DFT code's match a calculation with all the electrons."}, "notes": ["Sites are numbered by element in the order of the structure's list, and are given only where an element's atoms differ by 0.05 e or more.", "A Bader charge is not an oxidation state: in a salt it's usually smaller, and in an alloy it also counts how the atoms share the space.", "Our own script averages the atoms' charges, and gives any maximum of the density on a bond between two like atoms of a non-metal or metalloid to those atoms.", "Electrons between the atoms, as in an electride, count as an atom's unless the density has a maximum there.", "The remaining notes are on the crystal's structure and ground state.", "r²SCAN puts the magnetic metals Cr, Fe and Co too low in energy beside many of their compounds, so one that has been made can seem unstable, most of all where that element is among its competing phases.", "r²SCAN can give a metal moments that are too large, or that the real one lacks, and can choose the wrong order.", "r²SCAN's large moments on Mn made several metals' volumes over 5% too large in our tests."], "caution": "The crystal's structure or ground state is in some doubt; see the notes after the results.", "values": {"mean_charges_e": {"Mn": 0.57, "Co": -0.36, "Ga": -0.06, "Ge": -0.35}, "charges_of_unlike_sites_e": {"Mn1": 0.6, "Mn2": 0.55}, "mean_basin_volumes_Å3": {"Mn": 11.1, "Co": 12.7, "Ga": 13.5, "Ge": 15.1}}, "structure": {"cell": {"a": 4.036, "b": 7.131, "c": 5.293}, "sites": [["Mn", "2a", 0, 0.007, 0], ["Mn", "2b", 0.5, 0.4961, 0.0237], ["Co", "2a", 0, 0.3164, 0.3091], ["Co", "2b", 0.5, 0.1743, 0.71], ["Ga", "2a", 0, 0.3442, 0.7845], ["Ge", "2b", 0.5, 0.1614, 0.2358]], "relaxed_in": "r²SCAN", "starting_structure": "a calculated one, made by putting other elements into a structure from the Materials Project or the Crystallography Open Database and relaxing it with the learned potential PET-OMat"}, "ground_state": {"method": "r²SCAN", "program": "our DFT code", "energy_above_hull_meV_per_atom": 72, "magnetic_order": "ferromagnetic", "kind_of_order_is_decided_in_this_method": false}, "notes_on_the_results": {"notes": ["The remaining notes are on the crystal's structure and ground state.", "The magnetic order is undecided, since the lowest states are too close to rank with confidence."]}, "run_times": {"this_property": ["Our DFT code, r²SCAN single point with Bader charges (12 atoms, 560 k-points, spin-polarised): 98 s on 16 vCPUs (AMD EPYC)."]}}